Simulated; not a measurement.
{"formula": "MgTiRhAl", "space_group": "F-43m", "property": "large polarons", "method": {"name": "r²SCAN, by Fröhlich's model and Feynman's solution of it, from the band masses, the Born charges and the vibrations at Γ", "program": "dft", "known_error": "In our tests on six simple semiconductors and halides, the electrons' coupling lay within 20% of the value that follows from measurements in five (listed by Devreese, arXiv:cond-mat/0004497) and was half of it in CuCl (whose measured phonon we took from memory), and holes, edges of d or f bands and compounds of Pb, Bi or Po weren't tested."}, "notes": ["Masses are in electron masses, at the polar phonons' energy from each band edge, and α is the Fröhlich coupling. The model leaves out short-range forces, which can trap a carrier whatever its α.", "The remaining notes are on the crystal's structure and ground state.", "In an intermetallic compound, boride, carbide or silicide of a transition metal, the gap in r²SCAN can be too wide as well as too narrow."], "caution": "Some of these results are doubtful; see the notes after them.", "values": {"electron_frohlich_coupling": 0.533, "electron_polaron_binding_meV": 16, "electron_polaron_mass_m_e": 1.5, "hole_frohlich_coupling": 0.514, "hole_polaron_binding_meV": 16, "hole_polaron_mass_m_e": 1.5, "mean_longitudinal_polar_phonon_meV": 30}, "structure": {"cell": {"a": 6.227}, "sites": [["Mg", "4a", 0, 0, 0], ["Ti", "4c", 0.25, 0.25, 0.25], ["Rh", "4b", 0.5, 0.5, 0.5], ["Al", "4d", 0.75, 0.75, 0.75]], "relaxed_in": "r²SCAN", "starting_structure": "a calculated one from the Open Quantum Materials Database"}, "ground_state": {"method": "r²SCAN", "program": "dft", "energy_above_hull_meV_per_atom": 66, "magnetic_order": "none"}, "notes_on_the_results": {"notes": ["ε∞ is 21.54 and ε₀ is 39.8, and 1/ε∞ − 1/ε₀, as a mean over directions, is 0.0213. The longitudinal polar modes that screen most lie at about 30 meV.", "Electrons, at X: the conductivity mass is 1.4, and α uses ⟨√m⟩² = 1.4. Summed over the polar modes, α is 0.53, and with a mean phonon of 30 meV the length √(ħ/2mω) is 9.4 Å. The polaron is bound by 16.3 meV, and its mass is 1.5.", "Holes, at L: the conductivity mass is 1.3, and α uses ⟨√m⟩² = 1.3, over 2 bands. Summed over the polar modes, α is 0.51, and with a mean phonon of 30 meV the length √(ħ/2mω) is 9.8 Å. The polaron is bound by 15.7 meV, and its mass is 1.5. By direction and band, the masses run from about 0.51 to 3.4 or more, so one mass stands for them only roughly.", "With so narrow a calculated gap, ε∞ and a light band's mass can be far off, and the polarons' values with them."]}, "run_times": {"this_property": ["r²SCAN DFPT Γ-point phonons, permittivity and Born charges with their ground state (4 atoms, 7×7×7 k-mesh, further k-points of its own for the field's response): 10 s on 4 vCPUs (AMD EPYC).", "r²SCAN single point with band energies, 2 runs (4 atoms, 7×7×7 k-mesh): 4 s (bands at 35 k-points) and 5 s (bands at 56 k-points) on 4 vCPUs (AMD EPYC).", "Together these used 76 vCPU-seconds."]}}